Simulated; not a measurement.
{"title": "SiI₂ leaving (*Si)₂SiI₂, on Si(111), with one H on each top Si atom (after 1 HI)", "sort": "desorption of a product", "process": "chemical etching, by neutral molecules or atoms in a vacuum, with no ions, light or solvent", "equation": "(*Si)₂SiI₂ → the surface without it + SiI₂(g)", "notation": "A star marks an atom that is bound to the rest of the solid, a dot a dangling bond, and (g) one molecule or atom in the gas.", "surface": "Si(111), with one H on each top Si atom. On the reacting Si atom, I took the place of H. The surface had already been through (*Si)₃SiI + HI(g) → (*Si)₂SiI₂ + *SiH. Each earlier step gave the lowest such product that a search found, whatever its barrier.", "series": [{"series": "A surface atom desorbs with its end groups (the atom's end groups: I₂; the atom's bonds to the solid: 2; the earlier steps: 1 × HI; what leaves with it: I₂)", "what_changes": "the surface and its site", "here": "Si(111), with one H on each top Si atom; site 1; (*Si)₂SiI₂"}, {"series": "A surface atom desorbs with its end groups (the surface: Si(111), with one H on each top Si atom; the site: 1; the atom's end groups: X₂; the atom's bonds to the solid: 2; the earlier steps: 1 × HX; what leaves with it: X₂)", "what_changes": "the halogen X", "here": "I"}], "method": {"slab": "The slab was cut from the bulk crystal, with 3 bilayers and an H-capped back. The lowest bilayer and its H are held. For this record DFT relaxed all but the 27 held atoms of the slab's 74 (Si₅₄H₁₈I₂), in a periodic cell of 11.53 by 11.53 Å at 120° (1.15 nm²) that is 25 Å high. The cell's sides and the held atoms' places were set beforehand, with our DFT code, another plane-wave PAW code.", "dft": "Plane-wave PAW DFT in VASP 6.6.1, with a cutoff of 500 eV, a 2×2 mesh of k-points shifted from Γ by 0.5 and 0.5 of a step, Gaussian smearing of 0.01 eV and a dipole correction. Each gas is one molecule in a box, at the same cutoff. The PAW datasets are VASP's H_GW, I and Si, whose projectors are applied in real space on slabs. Structures were converged on r²SCAN+rVV10's own forces, to 0.03 eV/Å unless a doubt says otherwise, by our optimiser, in which a learned potential only chooses the next point. Each energy is then a single point from a fresh start, with its total moment held at a whole number. Where a closed shell on a slab had orbitals that polarise easily, or a narrow gap, a start with opposed moments was tried too, and a triplet if that won, if the gap was narrow or, in r²SCAN+rVV10, if one atom had filled and empty levels close together. A molecule with a small gap was tried at other total moments. Other methods began from r²SCAN+rVV10's moments, and on a slab kept an open shell's total. The lowest state is given, and that search can miss a lower one. The values in HSE06-D3(BJ), rev-vdW-DF2 and RPBE are such single points on r²SCAN+rVV10's structures, and not those methods' own minima or saddles. RPBE has no dispersion term, so can put a state that dispersion binds, as it does a large adsorbed molecule, far too high. Short launches in RPBE start each run, seed its spins, and print the charges of r²SCAN+rVV10's orbitals, which they then hold still. Their energies and forces, of which VASP can warn, aren't used. HSE06's exact exchange is on VASP's coarser grid (PRECFOCK = Fast), which by an estimate puts about 1% of such cases off by 0.02 to 0.05 eV, or over 10% of a small value.", "search": "Paths were searched with the potential PET-MAD (PET-MAD-S 1.6, learned from r²SCAN without spin), with D3(BJ) added. From 2 choices of reacting atoms it relaxed 80 poses with the bonds half made, tried to climb from 3 of them to saddles, and drove the bonds from 10 other starts, and found 7 paths, repeats included. The choices were of these sorts: directly; with its two neighbours drawn together. 2 of the lowest paths were then tried in DFT. The record gives the lowest, preferring those without side reactions. Each saddle has a negative curvature in DFT, and was followed down on both sides. A lower path, or another reaction altogether, may exist. Beside those counts, a second search from 23 new starts, with another learned potential, offered DFT two further paths. The path that is given came from it. The lowest product was also sought by a second search, from new starts.", "zero_point_terms": "They are harmonic, from the vibrations of 15 atoms at and around the reacting bonds, with all the others held. DFT's are from central differences of 0.03 Å, which soften the turning of an X–H, so that a free H₂'s or HF's reads up to about 200i cm⁻¹. "}, "known_errors": ["Against seven measured activation energies of eliminations from silanes, halodisilanes and germanes in the gas, r²SCAN+rVV10 with zero-point terms was off by 0.18 eV on average (8%), and missed our mark on the changes between like reactions (0.28 eV off, or about 100% of their mean size). On those molecules ωB97M-V (7%) and CCSD(T) (5%) met our marks. Taking SiF₂, SiCl₂, GeCl₂ or GeBr₂ out of a whole dimer on a perfect (100) terrace needed about twice the energy that their measured desorption temperatures imply (2.1 eV or 93% more, for an assumed prefactor of 10¹⁴ per second), which missed our mark, so a real face probably loses them by another route. These checks, and any counts of repeated searches, are from calculations in our DFT code, another code. The quickest 26 of 28 steps that were searched afresh in both codes had the same sort of outcome, though in one a search found only a part of the path. Their r²SCAN+rVV10 barriers and other energies differed by a mean 0.018 eV (under 2%), and by at most 0.05 eV but for two reaction energies (0.13 and 0.28 eV), whose searches probably found different products. The other 2 weren't compared.", "In a random 44 steps with a whole barrier, a harder search from another seed moved that by a mean 0.04 eV (3%), and lowered no highest saddle by over 0.05 eV, but in two it found only a barrier 0.3 or 0.5 eV (5 or 48%) higher. Of eight with a partial or stray path, it lowered one by 1.05 eV (75% of those barriers' mean). Of 11 with no barrier, it gave a saddle in one. ", "Energies are electronic ones, extrapolated to no smearing, with no zero-point, thermal or entropy terms and no spin–orbit coupling. They hold for this slab and coverage, and the slab's size wasn't varied for this case.", "A surface that earlier steps prepared may not be in its lowest form. "], "doubts": ["Some of these results are doubtful; see the notes after them."], "reacting_bonds": {"mechanism_searched": "The reacting Si atom and its I₂ are drawn away from every atom that holds them.", "site_and_mechanism": "with its two neighbours drawn together", "bonds_to_break": ["Si46–Si43", "Si46–Si45"], "pairs_that_the_search_drew_together": ["Si43–Si45"]}, "outcome": "One saddle was found on the path. The step's largest rise is from the surface before the step to the products apart. The path's end is barely a minimum, and would hardly last.", "values": [{"quantity": "barrier", "definition": "The energy of the saddle less that of the surface before the step.", "eV": {"r²SCAN+rVV10": 2.4, "HSE06-D3(BJ)": 2.49, "rev-vdW-DF2": 2.03, "RPBE": 1.74}, "agreement": "The slab's 3 methods with dispersion span 0.46 eV, or 19% of r²SCAN+rVV10's value.", "zero_point_term_to_add_eV": {"r²SCAN+rVV10": -0.07}}, {"quantity": "reverse barrier", "definition": "The energy of the saddle less that of the path's end.", "eV": {"r²SCAN+rVV10": 0.01, "HSE06-D3(BJ)": 0.03, "rev-vdW-DF2": 0.01, "RPBE": -0.05}, "agreement": "The slab's 3 methods with dispersion span 0.02 eV.", "zero_point_term_to_add_eV": {"r²SCAN+rVV10": -0.01}}, {"quantity": "largest rise", "definition": "Each method's own largest rise from one state to a later one, between the reactants and the products, among the states that it calculated. In r²SCAN+rVV10 it's from the surface before the step to the products apart.", "eV": {"r²SCAN+rVV10": 2.9, "HSE06-D3(BJ)": 3.37, "rev-vdW-DF2": 2.61, "RPBE": 1.78}, "agreement": "The slab's 3 methods with dispersion span 0.76 eV, or 26% of r²SCAN+rVV10's value.", "zero_point_term_to_add_eV": {"r²SCAN+rVV10": -0.08}}, {"quantity": "reaction energy", "definition": "The energy of the products apart less that of the surface before the step. It's negative where the step releases energy. The surface after is the lowest of 2 relaxed forms.", "eV": {"r²SCAN+rVV10": 2.9, "HSE06-D3(BJ)": 3.37, "rev-vdW-DF2": 2.61, "RPBE": 1.35}, "agreement": "The slab's 3 methods with dispersion agree on the sign, and span 0.76 eV, or 26% of r²SCAN+rVV10's value. RPBE, without dispersion, has the same sign as r²SCAN+rVV10.", "zero_point_term_to_add_eV": {"r²SCAN+rVV10": -0.08}}, {"quantity": "reaction energy before anything leaves", "definition": "The energy of the path's end less that of the surface before the step.", "eV": {"r²SCAN+rVV10": 2.39, "HSE06-D3(BJ)": 2.47, "rev-vdW-DF2": 2.02, "RPBE": 1.78}, "agreement": "The slab's 3 methods with dispersion agree on the sign, and span 0.45 eV, or 19% of r²SCAN+rVV10's value. RPBE, without dispersion, has the same sign as r²SCAN+rVV10.", "zero_point_term_to_add_eV": {"r²SCAN+rVV10": -0.06}}, {"quantity": "desorption energy of what leaves", "definition": "The energy of the products apart less that of the path's end. It includes the surface's relaxation afterwards, and no barrier to it was searched for.", "eV": {"r²SCAN+rVV10": 0.51, "HSE06-D3(BJ)": 0.91, "rev-vdW-DF2": 0.59, "RPBE": -0.43}, "agreement": "The slab's 3 methods with dispersion agree on the sign, and span 0.40 eV, or 78% of r²SCAN+rVV10's value. RPBE, without dispersion, has the opposite sign to r²SCAN+rVV10.", "zero_point_term_to_add_eV": {"r²SCAN+rVV10": -0.02}}], "rate_constants": {"about": "log₁₀ of rates in s⁻¹ over one saddle at one site, by harmonic transition-state theory. Each takes its method's energies, and r²SCAN+rVV10's quantum vibrations of the atoms that the zero-point terms cover, with those under 50 cm⁻¹ raised to that. The spread is that of the methods with dispersion. It isn't the whole error, since tunnelling, other paths, anharmonic motion and the other atoms' entropy are left out. None is given where a barrier is too low for the theory, or from a molecule that the method binds by under 3kT. They haven't been checked against measurements, and aren't rates of growth or etching.", "tables": [{"of": "From the surface before the step over the saddle. The products lie above this saddle, so the whole step can be far slower.", "rates": [{"celsius": 25, "log10_per_second": {"r²SCAN+rVV10": -26.3, "HSE06-D3(BJ)": -27.8, "rev-vdW-DF2": -20.0, "RPBE": -15.0}, "spread_in_decades": 7.8}, {"celsius": 250, "log10_per_second": {"r²SCAN+rVV10": -9.0, "HSE06-D3(BJ)": -9.9, "rev-vdW-DF2": -5.4, "RPBE": -2.6}, "spread_in_decades": 4.5}, {"celsius": 600, "log10_per_second": {"r²SCAN+rVV10": 0.2, "HSE06-D3(BJ)": -0.3, "rev-vdW-DF2": 2.4, "RPBE": 4.0}, "spread_in_decades": 2.7}]}]}, "notes": ["A separate search over sites and conformers found no product of this equation alone that lies more than 0.05 eV below this path's."], "states": {"about": "All of these are r²SCAN+rVV10's, unless a key names another method. An atom's number is its place in the cell, and a bonded neighbour is any atom within about 1.3 times the sum of the covalent radii, which at a saddle can be a mere contact. Energies count from the surface before the step, with any arriving gas far away. An imaginary wavenumber is from DFT's curvature along a direction that the optimiser's model gave, so its size is roughly a lower limit. Stiff vibrations are the harmonic ones above 1300 cm⁻¹, of the atoms around the reacting bonds alone. A slab's gap and edges are those of the whole thin slab at its k-points, surface states and underside included, so they aren't the material's own. Those points omit Γ, so they can overstate even the slab's gap, and serve only to compare states. Where a molecule has no bound empty level, its LUMO is a state of its box. The dipole is the whole cell's, and is positive where its positive end is on top. Bader's charges are left out where their basins were doubtful, and on a slab with covalent bonds between like atoms, where their signs can mislead. Hirshfeld's are on another scale, and are usually several times smaller. ", "in_order": [{"state": "the surface before the step", "is": "a minimum", "energy_eV": 0.0, "lengths_Å": {"Si46–Si43": 2.4, "Si46–Si45": 2.4, "Si43–Si45": 3.87}, "stiff_vibrations_per_cm": [2153, 2156, 2198, 2199], "bonded_neighbours_Å": {"Si43": "Si52 2.34, Si47 2.35, Si46 2.40, Si28 2.42", "Si45": "Si54 2.34, Si48 2.35, Si46 2.40, Si30 2.42", "Si46": "Si45 2.40, Si43 2.40, I73 2.50, I72 2.55"}, "hirshfeld_charges_e": {"Si43": 0.01, "Si45": 0.01, "Si46": 0.12}, "gap_eV": {"r²SCAN+rVV10": 1.47, "HSE06-D3(BJ)": 1.89}, "band_edges_from_the_vacuum_eV": {"r²SCAN+rVV10": {"highest_filled": -5.36, "lowest_empty": -3.89}, "HSE06-D3(BJ)": {"highest_filled": -5.61, "lowest_empty": -3.72}}, "dipole_e_Å": -0.17}, {"state": "the path's start", "is": "a minimum", "energy_eV": 0.0, "lengths_Å": {"Si46–Si43": 2.4, "Si46–Si45": 2.4, "Si43–Si45": 3.87}}, {"state": "the saddle", "is": "a saddle", "energy_eV": 2.4, "lengths_Å": {"Si46–Si43": 4.18, "Si46–Si45": 3.42, "Si43–Si45": 3.33}, "stiff_vibrations_per_cm": [2129, 2147, 2166, 2169], "bonded_neighbours_Å": {"Si43": "Si52 2.33, Si28 2.34, Si47 2.42", "Si45": "Si54 2.33, Si30 2.35, Si48 2.43", "Si46": "I72 2.49, I73 2.51"}, "hirshfeld_charges_e": {"Si43": 0.02, "Si45": 0.02, "Si46": 0.2}, "gap_eV": {"r²SCAN+rVV10": 0.74, "HSE06-D3(BJ)": 1.06}, "dipole_e_Å": -0.16}, {"state": "the path's end", "is": "a minimum", "energy_eV": 2.39, "lengths_Å": {"Si46–Si43": 4.31, "Si46–Si45": 3.54, "Si43–Si45": 3.3}, "stiff_vibrations_per_cm": [2139, 2153, 2161, 2166], "bonded_neighbours_Å": {"Si43": "Si52 2.33, Si28 2.34, Si47 2.42", "Si45": "Si54 2.33, Si30 2.35, Si48 2.44", "Si46": "I72 2.50, I73 2.51"}, "hirshfeld_charges_e": {"Si43": 0.02, "Si45": 0.01, "Si46": 0.19}, "gap_eV": {"r²SCAN+rVV10": 0.76, "HSE06-D3(BJ)": 1.09}, "dipole_e_Å": -0.21}, {"state": "the surface after the step", "is": "a minimum", "lengths_Å": {"Si43–Si45": 3.31}, "stiff_vibrations_per_cm": [2142, 2143, 2145, 2149], "bonded_neighbours_Å": {"Si43": "Si52 2.33, Si28 2.34, Si47 2.43", "Si45": "Si54 2.33, Si30 2.34, Si48 2.43"}, "hirshfeld_charges_e": {"Si43": 0.03, "Si45": 0.03}, "gap_eV": {"r²SCAN+rVV10": 0.75, "HSE06-D3(BJ)": 1.08}, "band_edges_from_the_vacuum_eV": {"r²SCAN+rVV10": {"highest_filled": -5.01, "lowest_empty": -4.26}, "HSE06-D3(BJ)": {"highest_filled": -5.2, "lowest_empty": -4.11}}, "dipole_e_Å": 0.0}, {"state": "the leaving gas", "is": "a molecule of SiI₂", "bonded_neighbours_Å": {"Si46": "I73 2.48, I72 2.48"}, "hirshfeld_charges_e": {"Si46": 0.17}, "homo_lumo_gap_eV": {"r²SCAN+rVV10": 2.46, "HSE06-D3(BJ)": 3.12}}]}, "structures": {"about": "Positions in Å of the reacting groups and the atoms that hold them, with the vacuum along +z. The minima and saddles are r²SCAN+rVV10's. The slab is periodic in its plane, so two bonded atoms may be printed a cell apart.", "the path's start": "Si28 1.95 5.51 11.53; Si30 3.83 2.26 11.53; Si43 1.83 5.51 13.95; Si45 3.77 2.15 13.94; Si46 3.22 4.07 15.28; Si47 1.89 7.76 14.59; Si48 5.75 1.08 14.59; Si52 -0.18 4.44 14.50; Si54 1.83 0.95 14.50; I72 1.79 3.25 17.22; I73 4.89 5.03 16.88", "the saddle": "Si28 1.93 5.51 11.42; Si30 3.82 2.25 11.44; Si43 2.03 5.30 13.76; Si45 3.70 2.42 13.78; Si46 4.68 3.94 16.69; Si47 2.02 7.59 14.51; Si48 5.68 1.20 14.50; Si52 0.01 4.40 14.50; Si54 1.90 1.16 14.52; I72 2.41 3.93 17.73; I73 5.80 5.68 18.10", "the path's end": "Si28 1.93 5.51 11.42; Si30 3.82 2.24 11.43; Si43 2.05 5.29 13.75; Si45 3.71 2.45 13.76; Si46 5.01 4.08 16.63; Si47 2.02 7.60 14.50; Si48 5.68 1.22 14.50; Si52 0.02 4.40 14.49; Si54 1.91 1.18 14.52; I72 2.66 4.33 17.43; I73 6.16 5.72 18.15"}, "notes_on_the_results": {"doubts": ["At the saddle none of the step's own bonds is clearly forming or breaking: each is either well beyond a bond's length or little changed by the unstable mode, in which I72 moves most. So it's either a very loose saddle or that of another motion on the way, such as a group's turning. Values that rest on it are this path's, and a better path may lie lower."]}, "run_times": ["r²SCAN+rVV10 relaxation in VASP, with the learned potential PET-MAD choosing the steps (72 atoms): 437 s on 16 vCPUs (AMD EPYC).", "r²SCAN+rVV10 single point in VASP, after a rough start in RPBE, 12 runs (71 to 74 atoms): 224 to 2,082 s each on 32 vCPUs (AMD EPYC, Intel Xeon).", "search for the lowest product with the learned potential PET-MAD and D3(BJ), 2 runs (74 atoms): 89 to 126 s each on 16 vCPUs (AMD EPYC).", "r²SCAN+rVV10 relaxation in VASP, with the learned potential PET-MAD choosing the steps, 7 runs (71 to 74 atoms): 199 to 581 s each on 32 vCPUs (AMD EPYC, Intel Xeon).", "r²SCAN+rVV10 relaxation of a molecule in VASP, with the learned potential PET-MAD choosing the steps, 2 runs (2 to 3 atoms): 52 to 125 s each on 8 vCPUs (AMD EPYC, Intel Xeon).", "r²SCAN+rVV10 single point of a molecule in VASP, after a rough start in RPBE, 2 runs (2 to 3 atoms): 125 to 175 s each on 8 vCPUs (AMD EPYC, Intel Xeon).", "relaxations with the learned potential PET-MAD and D3(BJ) (74 atoms): 148 s on 8 vCPUs (AMD EPYC).", "search for the step's paths with the learned potential PET-MAD and D3(BJ) (74 atoms): 1,536 s on 16 vCPUs (AMD EPYC).", "starts for a second search with the learned potential PET-MAD and D3(BJ) (74 atoms): 216 s on 8 vCPUs (AMD EPYC).", "searches for saddles and their ends with a learned potential, and not DFT (74 atoms): 40 s on one shared H100.", "single points on a second search's paths with the learned potential PET-MAD and D3(BJ) (74 atoms): 38 s on 4 vCPUs (AMD EPYC).", "r²SCAN+rVV10 search for saddles and their ends in VASP, with the learned potential PET-MAD choosing the steps (74 atoms): 7,308 s on 32 vCPUs (AMD EPYC).", "first guesses at the step's saddles with the learned potential PET-MAD and D3(BJ) (74 atoms): 106 s on 16 vCPUs (Intel Xeon).", "relaxations with a learned potential, and not DFT (71 atoms): 6 s on one shared H100.", "checks of the proposed structures with the learned potential PET-MAD and D3(BJ) (74 atoms): 21 s on 8 vCPUs (AMD EPYC).", "rev-vdW-DF2 single point of a molecule in VASP, after a rough start in RPBE (3 atoms): 106 s on 8 vCPUs (AMD EPYC).", "RPBE single point of a molecule in VASP, after a rough start in RPBE (3 atoms): 84 s on 8 vCPUs (AMD EPYC).", "HSE06-D3(BJ) single point of a molecule in VASP, after a rough start in RPBE (3 atoms): 105 s on 8 vCPUs (AMD EPYC).", "rev-vdW-DF2 single point in VASP, after a rough start in RPBE, 4 runs (71 to 74 atoms): 291 to 737 s each on 16 vCPUs (AMD EPYC).", "RPBE single point in VASP, after a rough start in RPBE, 4 runs (71 to 74 atoms): 153 to 510 s each on 16 vCPUs (AMD EPYC, Intel Xeon).", "HSE06-D3(BJ) single point in VASP, after a rough start in RPBE, 4 runs (71 to 74 atoms): 1,399 to 3,597 s each on 32 vCPUs (AMD EPYC, Intel Xeon).", "r²SCAN+rVV10 force constants by finite differences in VASP, 4 runs (71 to 74 atoms): 5,648 to 17,426 s each on 32 vCPUs (AMD EPYC, Intel Xeon).", "r²SCAN+rVV10 force constants by finite differences in VASP (3 atoms): 478 s on 8 vCPUs (AMD EPYC)."]}